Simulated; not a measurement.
{"formula": "AgIn(HPO4)2", "space_group": "P2_1/c", "property": "effective masses", "method": {"name": "r²SCAN without spin–orbit coupling or phonons, as the bare bands' conductivity masses, averaged over each edge's carriers at 300 K", "program": "The DFT code and BoltzTraP2 26.3.1", "known_error": "We have no test on bands as narrow as its holes', whose masses depend strongly on the functional, and whose real carriers often hop as small polarons, while in our tests the electrons' masses of 12 semiconductors were 8% off HSE06's."}, "notes": ["A carrier's mass is the harmonic mean over directions.", "The distance to the next band is the least at one k-point, among the states within 0.1 eV of the edge.", "A density-of-states mass gives the effective density of states at 300 K, and can lie under the conductivity mass where a band isn't parabolic.", "Spin–orbit coupling on its heavy atoms can change the masses markedly.", "Values are capped at 50 mₑ. A heavier mass is only rough, and the interpolation's noise can make it far too light.", "Coordinates of k are in the reciprocal axes of the conventional cell.", "The remaining notes are on the crystal's structure and ground state.", "r²SCAN puts Cu's and Ag's filled d levels too high, so such a compound's gap is typically 0.8 to 1.5 eV too narrow, and can close."], "values": {"electron_mass_mₑ": 0.49, "electron_masses_by_direction_mₑ": {"normal to the ab plane": 0.45, "along b": 0.51, "along a": 0.52}, "electron_density_of_states_mass_mₑ": 0.49, "effective_density_of_conduction_states_at_300_K_per_cm3": 8.5e+18, "conduction_bottom_at": "Γ", "distance_to_the_next_conduction_band_eV": 0.55, "hole_mass_mₑ": "over 50", "hole_masses_by_direction_mₑ": {"at 5° from c": 38, "at 5° from the normal to the bc plane": "over 50", "along b": "over 50"}, "hole_density_of_states_mass_mₑ": 23, "effective_density_of_valence_states_at_300_K_per_cm3": 2.7e+21, "valence_top_at": "zone-boundary point k = (0, 0, 0.5)", "distance_to_the_next_valence_band_eV": 0.0}, "structure": {"cell": {"a": 6.645, "b": 14.553, "c": 6.669, "beta": 95.55}, "sites": [["Ag", "4e", 0.2, 0.0703, 0.4847], ["In", "4e", 0.2355, 0.6076, 0.3777], ["H", "4e", 0.0489, 0.2179, 0.8034], ["H", "4e", 0.4526, 0.2379, 0.59], ["P", "4e", 0.2444, 0.1181, 0.9946], ["P", "4e", 0.2772, 0.6539, 0.8793], ["O", "4e", 0.0907, 0.0997, 0.1466], ["O", "4e", 0.17, 0.7464, 0.8491], ["O", "4e", 0.2056, 0.5986, 0.0549], ["O", "4e", 0.1861, 0.2081, 0.8701], ["O", "4e", 0.2439, 0.5944, 0.6926], ["O", "4e", 0.2587, 0.0383, 0.8469], ["O", "4e", 0.4496, 0.1435, 0.105], ["O", "4e", 0.4895, 0.173, 0.5687]], "relaxed_in": "r²SCAN", "starting_structure": "a calculated one from the Materials Project"}, "ground_state": {"method": "r²SCAN", "program": "dft", "energy_above_hull_meV_per_atom": 0, "magnetic_order": "none"}, "notes_on_the_results": {"notes": ["Holes, whose edge lies at the zone-boundary point k = (0, 0, 0.5): 38.1 mₑ at 5° from c, 170 at 5° from the normal to the bc plane and 490 along b, with a harmonic mean of 88. Their density-of-states mass, with all bands and valleys, is 22.9 mₑ. Two bands meet at the edge, to within 5 meV."]}, "run_times": {"this_property": ["r²SCAN single point with band energies, 7 runs (56 atoms, 16 k-points): from 11 s (bands at 1 k-point) to 2.7 min (bands at 320 k-points) on 16 vCPUs (AMD EPYC), summing to 8.1 min.", "BoltzTraP2, band interpolation and Boltzmann transport (56 atoms, 6 bands, 391 irreducible k-points): 17 s on 4 vCPUs (AMD EPYC).", "Together these used 2.2 vCPU-hours."]}}